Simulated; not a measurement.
{"formula": "Y8S11", "space_group": "Cmcm", "property": "band gap", "method": {"name": "HSE06, without phonons or spin–orbit coupling", "program": "dft", "known_error": "In our tests HSE06 closed several narrow gaps, of up to 0.3 eV, and an optical one of 0.75 eV. A zero can also be false where the real crystal has a lower symmetry."}, "notes": ["The calculation keeps the crystal's symmetry, so it could miss a gap that needs orbitals or charges to order, or atoms to pair."], "values": {"band_gap_eV": 0.0}, "structure": {"cell": {"a": 3.809, "b": 12.891, "c": 35.456}, "sites": [["Y", "4a", 0, 0, 0], ["Y", "4c", 0, 0.4897, 0.25], ["Y", "8f", 0, 0.0194, 0.6328], ["Y", "8f", 0, 0.2394, 0.1829], ["Y", "8f", 0, 0.2577, 0.558], ["S", "4c", 0, 0.1417, 0.25], ["S", "8f", 0, 0.0903, 0.0685], ["S", "8f", 0, 0.1155, 0.7033], ["S", "8f", 0, 0.3349, 0.1117], ["S", "8f", 0, 0.3534, 0.0162], ["S", "8f", 0, 0.3976, 0.663]], "relaxed_in": "r²SCAN", "starting_structure": "a guess, made by putting other elements into another crystal's structure, and relaxing or resizing it with learned potentials"}, "ground_state": {"method": "r²SCAN", "program": "dft", "energy_above_hull_meV_per_atom": 4, "band_gap_eV": 0.0, "magnetic_order": "none"}, "notes_on_the_results": {"notes": ["The remaining notes are on the crystal's structure and ground state.", "The ground state's Fermi level lies about 1.3 eV above a gap of about 1.3 eV, with 4 electrons between them for every 38 atoms."]}, "run_times": {"this_property": ["HSE06 single point with band energies (38 atoms, 15 k-points, bands at 10 k-points): 51 s on 32 vCPUs (Intel Xeon)."]}}